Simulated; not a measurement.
{"material": "amorphous WO₃", "defect": "interstitial Ag", "method": "These results are calculated by density functional theory, in the hybrid HSE06 unless a key names another functional. The film is modelled by 6 periodic cells, with no surface, which were chosen from 7 for a low energy and a wide gap. First the learned potential PET-MAD-S 1.6 quenched them from the melt at about 70 K/ps, with springs to keep hot anions from pairing. r²SCAN then aged each by keeping whichever of over 100 local disturbances lowered it, and r²SCAN+rVV10 relaxed it to zero stress. Plain r²SCAN then relaxed its atoms once more. Each site is a random hollow of a cell. The film only relaxes about the defect, and isn't melted or annealed with it, so an impurity that was there during growth may be bonded otherwise. The search can move the defect by a bond or more, and to another place at each charge. Our plane-wave PAW DFT code relaxed each charge at fixed volume and spin, first in r²SCAN (500 eV) from distorted starts and from the neighbouring charges' structures, and then in HSE06 (450 eV) from the best of those, at Γ. Spin–orbit coupling and zero-point motion are left out. Charged cells have Kumagai and Oba's correction, and vertical levels that of Gake et al., both in our own code, with the film's dielectric constants from perturbation theory in r²SCAN, at Γ in one to three of its cells.", "known_error": "In our tests, mostly on vacancies, H and main-group guests in oxides and nitrides, a site's thermodynamic level in HSE06 moved by 0.05 eV in VASP at the same structures (root mean square), by 0.2 in a cell four times as large, and by 0.2 with 60% more starts, which moved a mean of six sites by 0.1. Most hardly moved, and a few by 1 eV or more. Those starts moved HSE06's vertical levels by 0.4 eV, and formation energies in both HSE06 and r²SCAN by 0.2, apart from two sites in Si₃N₄. Where we compared them, HSE06's gaps of such cells lay from about 1.5 eV under measured ones (SiO₂ and AlN) to about 1 over (Nb₂O₅), so whether a level near an edge is in a real film's gap isn't settled.", "check_against_measurements": "In HSE06, eleven vertical levels in amorphous oxides were 0.9 eV from measured absorption, photoemission and detrapping energies (root mean square), which misses our bar of 0.6, though an absorption also has the attraction that these leave out. The error in a change was 1.2 eV, against 2.1 for predicting none. HSE06's thermodynamic levels in two silicate glasses failed against redox potentials in melts: under 80% of pairs were in order, and changes were worse than predicting none. A melt compensates each charge and these cells don't, and the errors follow the defect's charge, by about 1 eV for each unit.", "definitions": "A level is the Fermi level at which two relaxed charges are equal in energy, whatever barrier lies between them. A vertical level keeps the atoms of its first charge, and has no attraction between electron and hole. Each method's edges are its own highest filled and lowest empty levels of the same cell with nothing added. They can be tail states, and they and the film's own traps can lie on the miscoordinated atoms that a fast quench leaves. U is the level at which a charge gains an electron less that at which it loses one. It is given only at sites where every carrier is on or beside the defect, and the spin on the Ag changes in both steps with no bond between anions made or broken, so its mean needn't be the difference of the mean levels. A carrier counts as spread if under about half of it lies in a sphere of 15 atoms' volume. So small a cell can't hold a shallow, hydrogen-like state. A state with no unpaired electron is spin-restricted. Each method has its own state of each charge, which is the lowest that it found, except that one with a spread carrier has to be 0.7 eV lower to count, and one with a carrier trapped elsewhere 0.5 eV. Charges that weren't tried can be lower, as the film itself can trap further carriers. A bond is any contact within 0.45 Å of the covalent radii's sum that no third atom bridges at over 80°. Formation energies have the Fermi level at the method's own valence edge, and exchange atoms with fcc Ag. They leave out what the glass itself gained, where undoing the defect shows a gain. If the Ag held all the change, its formal valence would be the charge. An atom's spin or share is that in its Voronoi cell.", "charges_tried": ["+3", "+2", "+1", "0", "−1"], "site": "4 of 6", "place_angstrom": [7.37, 7.63, 6.08], "the_host_cells_atoms_by_number_of_bonds_in_r2scan": {"O": {"1": 19, "2": 57, "3": 5}, "W": {"4": 2, "5": 10, "6": 15}}, "structure_before_relaxing_made_from_the_r2scan_host": {"lattice_angstrom": [[11.431, 1.325, -2.055], [1.124, 13.928, 0.415], [-1.978, 0.511, 13.514]], "positions_angstrom": {"O1": [3.2, 6.25, 3.5], "O2": [7.05, 8.84, 0.23], "O3": [9.49, 2.51, 4.41], "O4": [0.54, 2.2, 6.27], "O5": [6.34, 2.39, -1.17], "O6": [10.69, 13.88, 4.27], "O7": [8.64, 14.05, 0.04], "O8": [5.62, 5.25, 11.25], "O9": [0.98, 9.41, 4.62], "O10": [8.27, 1.35, 2.01], "O11": [3.56, 6.27, 8.43], "O12": [8.55, 11.13, 5.32], "O13": [7.26, 13.14, 9.06], "O14": [10.4, 10.38, 7.37], "O15": [6.37, 2.67, 10.23], "O16": [5.33, 1.61, 7.97], "O17": [4.33, 9.61, 0.04], "O18": [4.48, 1.86, 2.09], "O19": [3.82, 9.11, 11.07], "O20": [3.67, 11.25, 3.36], "O21": [5.76, 5.22, 2.84], "O22": [-1.03, 11.6, 11.12], "O23": [11.24, 13.14, 6.63], "O24": [1.69, 2.3, 2.77], "O25": [0.17, 7.89, 0.88], "O26": [0.58, 6.69, 4.61], "O27": [1.44, 10.35, 10.63], "O28": [2.45, 7.39, 6.14], "O29": [1.41, 13.64, 7.34], "O30": [6.01, 12.01, 4.44], "O31": [4.66, 12.46, 0.79], "O32": [6.53, 11.62, 7.15], "O33": [4.87, 10.56, 9.06], "O34": [4.22, 13.76, 3.25], "O35": [3.7, 3.9, 9.62], "O36": [6.01, 10.63, 2.2], "O37": [5.68, 4.47, 7.84], "O38": [2.9, 1.15, 5.2], "O39": [2.17, 9.23, 2.4], "O40": [11.5, 11.4, 4.9], "O41": [1.48, 4.35, 5.12], "O42": [3.83, 5.21, 6.0], "O43": [-1.5, 8.32, 5.34], "O44": [10.07, 16.51, 0.05], "O45": [10.23, 1.67, 7.07], "O46": [4.93, 12.65, 12.96], "O47": [3.14, -0.08, 7.71], "O48": [6.78, 2.59, 3.75], "O49": [1.82, 11.63, 5.4], "O50": [3.94, 4.29, 1.57], "O51": [3.28, 2.9, 7.21], "O52": [2.55, 8.77, 8.72], "O53": [7.66, 11.94, 13.48], "O54": [3.45, 11.89, 10.87], "O55": [3.1, 14.53, 11.92], "O56": [1.32, 12.4, 12.23], "O57": [5.68, 14.54, 10.8], "O58": [2.41, 15.31, 9.29], "O59": [2.36, 11.25, 8.11], "O60": [0.99, 11.76, 2.71], "O61": [1.59, 10.38, 0.25], "O62": [7.95, 1.19, 8.62], "O63": [6.45, 11.77, 10.97], "O64": [7.92, 1.33, 5.91], "O65": [0.25, 7.52, 7.42], "O66": [6.55, 3.11, 1.23], "O67": [6.94, -0.07, 11.0], "O68": [8.9, 12.85, 7.01], "O69": [6.73, 13.31, 2.24], "O70": [5.19, 7.74, 2.18], "O71": [1.44, 5.14, 7.63], "O72": [2.03, 8.49, -1.16], "O73": [3.29, 6.58, 13.56], "O74": [4.15, 3.15, 4.1], "O75": [2.82, 6.93, 0.98], "O76": [1.2, 6.7, 9.9], "O77": [-1.05, 4.84, 6.06], "O78": [6.34, 14.09, 6.29], "O79": [-0.59, 3.18, 8.2], "O80": [7.76, 10.2, 9.12], "O81": [8.13, 13.72, 4.56], "W82": [-0.1, 1.39, 7.91], "W83": [6.54, 11.37, 9.06], "W84": [9.46, 15.22, 4.28], "W85": [5.48, 3.41, 2.76], "W86": [1.13, 11.89, 7.05], "W87": [3.16, 12.92, 12.4], "W88": [1.75, 8.44, 0.72], "W89": [5.01, 3.72, 10.87], "W90": [3.12, 1.65, 3.37], "W91": [6.05, 0.86, 9.54], "W92": [7.59, 1.82, 0.3], "W93": [2.4, 5.95, 5.01], "W94": [10.13, 11.55, 6.18], "W95": [0.28, 10.89, 12.04], "W96": [0.15, 8.14, 5.63], "W97": [5.65, 9.17, 1.14], "W98": [1.84, 7.11, 8.4], "W99": [6.77, 12.91, 12.43], "W100": [3.19, 10.18, 9.94], "W101": [3.9, 1.12, 6.79], "W102": [1.99, 10.71, 3.57], "W103": [5.31, 12.41, 2.5], "W104": [9.91, 14.45, 7.63], "W105": [0.3, 4.03, 6.68], "W106": [4.0, 4.58, 7.75], "W107": [4.41, 6.02, 1.5], "W108": [7.2, 12.54, 5.62], "Ag109": [7.37, 7.63, 6.08]}}, "gap_in_hse06_ev": 3.85, "gap_in_r2scan_ev": 2.79, "levels": [{"charges": "+3/+2", "above_valence_edge_in_hse06_ev": 1.86, "below_conduction_edge_in_hse06_ev": 2.0, "above_valence_edge_in_r2scan_ev": 0.83}, {"charges": "+2/+1", "above_valence_edge_in_hse06_ev": 0.97, "below_conduction_edge_in_hse06_ev": 2.88, "above_valence_edge_in_r2scan_ev": 0.53}, {"charges": "+1/0", "above_valence_edge_in_hse06_ev": 3.4, "below_conduction_edge_in_hse06_ev": 0.45, "above_valence_edge_in_r2scan_ev": 2.64, "notes_on_hse06": ["Here a carrier lies mainly on the film's atoms beyond the defect's first neighbours at charge 0, in a trap that the film has anyway or that the defect made."]}, {"charges": "0/−1", "above_valence_edge_in_hse06_ev": 3.5, "below_conduction_edge_in_hse06_ev": 0.36, "above_valence_edge_in_r2scan_ev": 2.88, "notes_on_hse06": ["Here a carrier lies mainly on the film's atoms beyond the defect's first neighbours at charge 0 and −1, in a trap that the film has anyway or that the defect made."]}, {"charges": "+3/+1", "above_valence_edge_in_hse06_ev": 1.41, "below_conduction_edge_in_hse06_ev": 2.44, "above_valence_edge_in_r2scan_ev": 0.68}], "vertical_levels": [{"from_charge": "+2", "to_charge": "+1", "above_valence_edge_in_hse06_ev": 2.08, "below_conduction_edge_in_hse06_ev": 1.77}, {"from_charge": "+1", "to_charge": "+2", "above_valence_edge_in_hse06_ev": -0.25, "below_conduction_edge_in_hse06_ev": 4.11, "notes_on_hse06": ["Here it lies within the valence band."]}], "gained_by_the_glass_itself_in_hse06_ev": 0.04, "states_in_hse06": [{"charge": "+3", "unpaired_electrons": 0, "carriers": "on or beside the defect", "lowest_of_the_charges_tried_at_fermi_levels": "below 1.41 eV", "formation_energy_in_r2scan_ev": -3.85, "correction_included_in_hse06_ev": 0.6, "bonds_of_the_added_Ag": "O at 2.30, O at 2.31 Å", "new_bonds_between_anions": ["O2–O77 at 1.48 Å"], "other_minima": [{"uncorrected_energy_over_this_in_hse06_ev": 0.52, "unpaired_electrons": 2, "carriers": "some trapped elsewhere in the film"}], "unpaired_electrons_tried_in_either_method": [0, 2], "starts": {"HSE06": 2, "r²SCAN": 34}, "largest_force_ev_per_angstrom": 0.035, "relaxed_positions_of_atoms_that_moved_over_0.15_angstrom": {"O1": [3.55, 6.16, 3.57], "O2": [7.05, 9.26, -0.13], "O3": [9.43, 2.7, 4.53], "O4": [0.54, 2.11, 6.1], "O5": [6.79, 2.63, -1.26], "O6": [10.71, 14.07, 4.34], "O7": [8.77, 14.15, -0.03], "O8": [5.96, 5.35, 11.04], "O9": [1.34, 9.31, 4.78], "O10": [8.17, 1.21, 1.99], "O11": [3.67, 6.38, 8.54], "O13": [7.12, 13.08, 9.02], "O14": [10.31, 10.33, 7.22], "O15": [6.5, 2.58, 10.18], "O17": [4.33, 9.45, 0.3], "O18": [4.75, 2.05, 1.97], "O20": [3.6, 11.47, 3.32], "O21": [6.05, 5.39, 2.86], "O24": [1.97, 2.5, 2.6], "O25": [0.25, 7.84, 1.09], "O26": [0.93, 6.51, 4.48], "O28": [2.64, 7.27, 6.14], "O32": [6.43, 11.43, 7.16], "O34": [4.45, 13.94, 3.22], "O35": [3.62, 4.06, 9.84], "O37": [5.65, 4.4, 8.4], "O38": [3.19, 1.47, 5.09], "O41": [1.8, 4.26, 5.26], "O42": [4.11, 5.15, 6.19], "O43": [-1.17, 8.14, 5.0], "O44": [10.45, 16.44, 0.26], "O46": [4.9, 12.86, 12.9], "O47": [2.94, 0.18, 7.63], "O48": [6.95, 2.69, 3.72], "O50": [4.44, 4.53, 1.33], "O51": [3.25, 2.97, 7.37], "O53": [7.52, 11.99, 13.57], "O55": [2.89, 14.47, 11.75], "O58": [1.09, 16.78, 8.74], "O60": [0.87, 11.68, 2.83], "O65": [0.4, 7.48, 7.31], "O66": [6.93, 3.28, 1.21], "O69": [6.83, 13.19, 2.18], "O70": [5.25, 7.91, 2.55], "O71": [1.73, 5.08, 7.79], "O73": [3.53, 7.38, 13.79], "O74": [4.36, 3.43, 3.89], "O75": [2.94, 7.0, 1.17], "O77": [-3.78, 7.22, 3.08], "O79": [-0.68, 4.74, 6.36], "W82": [-0.51, 1.29, 7.47], "W83": [6.5, 11.34, 9.25], "W84": [9.2, 15.03, 4.22], "W85": [5.75, 3.63, 2.65], "W89": [5.26, 3.87, 10.66], "W90": [3.39, 1.85, 3.22], "W92": [7.82, 1.94, 0.25], "W93": [2.77, 5.84, 5.07], "W96": [0.44, 7.93, 5.48], "W97": [5.77, 9.11, 1.24], "W105": [0.69, 3.88, 6.79], "W106": [4.0, 4.64, 8.0], "W107": [4.63, 6.29, 1.63], "W108": [7.03, 12.39, 5.8], "Ag109": [9.82, 8.95, 0.4]}}, {"charge": "+2", "unpaired_electrons": 1, "carriers": "on or beside the defect", "formation_energy_in_r2scan_ev": -3.02, "correction_included_in_hse06_ev": 0.62, "bonds_of_the_added_Ag": "O at 2.02, O at 2.11, O at 2.12 Å", "atoms_with_most_spin": [{"atom": "Ag109", "spin": 0.57}, {"atom": "O2", "spin": 0.15, "from_the_added_atom_angstrom": 2.0, "bonds": "W at 1.79, Ag at 2.02 Å"}, {"atom": "O53", "spin": 0.12, "from_the_added_atom_angstrom": 2.1, "bonds": "W at 1.74, Ag at 2.12 Å"}], "other_minima": [{"uncorrected_energy_over_this_in_hse06_ev": 0.17, "unpaired_electrons": 1}], "unpaired_electrons_tried_in_either_method": [1], "starts": {"HSE06": 3, "r²SCAN": 27}, "largest_force_ev_per_angstrom": 0.014, "relaxed_positions_of_atoms_that_moved_over_0.15_angstrom": {"O1": [3.41, 6.17, 3.46], "O2": [7.77, 8.79, 0.88], "O8": [5.84, 5.18, 11.27], "O9": [1.33, 9.39, 4.84], "O17": [5.05, 9.67, 0.04], "O18": [4.63, 2.06, 1.87], "O19": [3.87, 8.95, 10.99], "O21": [5.92, 5.37, 2.85], "O24": [1.83, 2.36, 2.51], "O25": [0.06, 7.9, 1.25], "O26": [0.8, 6.65, 4.36], "O27": [1.39, 10.1, 10.7], "O28": [2.45, 7.23, 6.11], "O34": [4.43, 13.89, 3.16], "O37": [5.8, 4.58, 7.91], "O38": [3.14, 1.4, 5.0], "O39": [2.08, 9.3, 2.51], "O43": [-1.23, 8.32, 4.92], "O44": [10.22, 16.32, 0.06], "O47": [2.9, 0.12, 7.49], "O50": [4.33, 4.66, 1.19], "O53": [7.54, 11.81, 13.42], "O54": [3.38, 11.67, 10.91], "O55": [2.91, 14.28, 11.92], "O56": [1.28, 12.11, 12.28], "O58": [2.31, 15.43, 9.41], "O60": [0.93, 11.78, 2.87], "O61": [1.74, 10.3, 0.32], "O65": [0.25, 7.54, 7.27], "O66": [6.8, 3.22, 1.18], "O69": [6.83, 13.22, 2.15], "O70": [5.22, 8.03, 2.61], "O72": [1.81, 8.37, -0.99], "O73": [3.64, 7.52, 13.94], "O74": [4.18, 3.41, 3.77], "O75": [2.94, 7.18, 1.13], "O77": [-0.98, 4.79, 5.87], "W85": [5.68, 3.57, 2.61], "W87": [3.09, 12.71, 12.46], "W88": [1.66, 8.48, 0.91], "W90": [3.28, 1.8, 3.13], "W93": [2.58, 5.83, 4.96], "W95": [0.19, 10.69, 11.97], "W96": [0.35, 8.02, 5.45], "W97": [6.05, 9.05, 1.31], "W102": [2.02, 10.83, 3.7], "W107": [4.59, 6.34, 1.68], "Ag109": [9.61, 9.19, 0.16]}}, {"charge": "+1", "unpaired_electrons": 0, "carriers": "on or beside the defect", "lowest_of_the_charges_tried_at_fermi_levels": "above 1.41 eV and below 3.40 eV", "formation_energy_in_r2scan_ev": -2.49, "correction_included_in_hse06_ev": 0.27, "bonds_of_the_added_Ag": "O at 2.15, O at 2.20 Å", "other_minima": [{"uncorrected_energy_over_this_in_hse06_ev": 0.12, "unpaired_electrons": 0}], "unpaired_electrons_tried_in_either_method": [0, 2], "starts": {"HSE06": 2, "r²SCAN": 23}, "largest_force_ev_per_angstrom": 0.039, "relaxed_positions_of_atoms_that_moved_over_0.15_angstrom": {"O2": [7.79, 8.51, 1.2], "O11": [3.39, 6.23, 8.41], "O17": [5.44, 9.73, 0.04], "O18": [4.66, 1.99, 1.89], "O19": [3.76, 8.8, 10.91], "O21": [5.81, 5.34, 3.01], "O22": [-0.88, 11.72, 11.03], "O24": [1.85, 2.14, 2.45], "O25": [0.08, 7.59, 1.07], "O27": [1.36, 10.14, 10.54], "O30": [6.03, 11.93, 4.61], "O31": [4.77, 12.13, 0.99], "O34": [4.55, 13.74, 3.24], "O36": [6.13, 10.38, 2.48], "O37": [5.7, 4.61, 7.79], "O38": [3.09, 1.3, 5.01], "O39": [2.02, 9.42, 2.25], "O43": [-1.44, 8.41, 5.13], "O47": [2.95, 0.09, 7.53], "O50": [4.3, 4.62, 1.32], "O52": [2.44, 8.71, 8.61], "O54": [3.38, 11.51, 11.02], "O55": [2.77, 13.95, 12.1], "O56": [1.34, 11.66, 12.67], "O60": [1.05, 11.95, 2.77], "O61": [0.98, 9.99, -0.08], "O65": [0.11, 7.56, 7.34], "O66": [6.76, 3.3, 1.23], "O69": [6.96, 12.97, 2.27], "O70": [5.11, 7.92, 2.72], "O71": [1.2, 5.18, 7.55], "O72": [2.33, 8.29, -0.98], "O73": [3.55, 7.52, 14.02], "O74": [4.14, 3.28, 3.83], "O75": [2.86, 7.08, 1.17], "O76": [1.02, 6.72, 9.83], "O77": [-1.19, 4.66, 5.89], "O80": [7.75, 10.17, 9.27], "W85": [5.62, 3.57, 2.71], "W87": [3.22, 12.43, 12.64], "W88": [1.56, 8.42, 0.79], "W90": [3.31, 1.64, 3.11], "W95": [0.2, 10.59, 11.9], "W97": [6.11, 8.87, 1.42], "W98": [1.67, 7.07, 8.32], "W100": [3.18, 9.98, 9.89], "W103": [5.52, 12.19, 2.65], "W105": [0.17, 3.98, 6.62], "W107": [4.46, 6.34, 1.76], "Ag109": [9.67, 8.77, 0.2]}}, {"charge": "0", "unpaired_electrons": 1, "carriers": "some trapped elsewhere in the film", "lowest_of_the_charges_tried_at_fermi_levels": "above 3.40 eV and below 3.50 eV", "formation_energy_in_r2scan_ev": 0.15, "bonds_of_the_added_Ag": "O at 2.15, O at 2.19 Å", "atoms_with_most_spin": [{"atom": "W100", "spin": 0.47, "from_the_added_atom_angstrom": 6.0, "bonds": "O at 1.67, O at 1.93, O at 1.95, O at 1.99, O at 2.02, O at 2.33 Å"}, {"atom": "W83", "spin": 0.14, "from_the_added_atom_angstrom": 5.1, "bonds": "O at 1.68, O at 1.83, O at 1.93, O at 1.94, O at 1.95 Å"}, {"atom": "W87", "spin": 0.1, "from_the_added_atom_angstrom": 5.6, "bonds": "O at 1.68, O at 1.84, O at 1.85, O at 1.95, O at 2.04, O at 2.38 Å"}], "other_minima": [{"uncorrected_energy_over_this_in_hse06_ev": 0.14, "unpaired_electrons": 1}], "unpaired_electrons_tried_in_either_method": [1], "starts": {"HSE06": 3, "r²SCAN": 25}, "largest_force_ev_per_angstrom": 0.033, "relaxed_positions_of_atoms_that_moved_over_0.15_angstrom": {"O2": [7.78, 8.46, 1.22], "O5": [6.44, 2.53, -1.15], "O8": [5.75, 5.29, 11.16], "O11": [3.38, 6.23, 8.35], "O17": [5.46, 9.71, 0.04], "O18": [4.65, 1.97, 1.9], "O19": [3.69, 8.72, 10.86], "O21": [5.78, 5.34, 3.01], "O22": [-0.88, 11.75, 11.04], "O24": [1.84, 2.07, 2.47], "O25": [0.07, 7.6, 1.1], "O27": [1.33, 10.19, 10.52], "O28": [2.28, 7.32, 6.08], "O30": [6.05, 11.89, 4.61], "O31": [4.79, 12.11, 1.02], "O32": [6.65, 11.51, 7.25], "O33": [4.94, 10.47, 9.16], "O34": [4.59, 13.71, 3.26], "O36": [6.16, 10.36, 2.49], "O37": [5.66, 4.61, 7.75], "O38": [3.11, 1.29, 5.03], "O39": [2.03, 9.43, 2.25], "O41": [1.34, 4.32, 5.02], "O43": [-1.45, 8.45, 5.09], "O47": [2.94, 0.08, 7.56], "O50": [4.27, 4.62, 1.31], "O52": [2.4, 8.7, 8.53], "O54": [3.43, 11.49, 11.05], "O55": [2.73, 13.91, 12.09], "O56": [1.33, 11.63, 12.75], "O58": [2.3, 15.43, 9.34], "O60": [1.1, 11.96, 2.76], "O61": [0.92, 9.97, -0.09], "O65": [0.07, 7.56, 7.29], "O66": [6.73, 3.31, 1.23], "O69": [6.99, 12.95, 2.27], "O70": [5.08, 7.91, 2.71], "O71": [1.16, 5.17, 7.49], "O72": [2.32, 8.3, -0.98], "O73": [3.54, 7.5, 14.02], "O74": [4.11, 3.28, 3.81], "O75": [2.85, 7.09, 1.13], "O76": [1.04, 6.7, 9.79], "O77": [-1.24, 4.68, 5.85], "O78": [6.31, 13.98, 6.42], "O79": [-0.75, 3.17, 8.1], "O80": [7.77, 10.13, 9.34], "W85": [5.6, 3.56, 2.71], "W87": [3.22, 12.4, 12.63], "W88": [1.52, 8.45, 0.79], "W90": [3.32, 1.62, 3.13], "W95": [0.21, 10.59, 11.88], "W97": [6.11, 8.85, 1.42], "W98": [1.66, 7.1, 8.28], "W100": [3.2, 9.98, 9.88], "W103": [5.55, 12.17, 2.66], "W105": [0.11, 3.99, 6.58], "W107": [4.42, 6.34, 1.73], "W108": [7.23, 12.51, 5.77], "Ag109": [9.67, 8.79, 0.25]}}, {"charge": "−1", "unpaired_electrons": 2, "carriers": "some trapped elsewhere in the film", "lowest_of_the_charges_tried_at_fermi_levels": "above 3.50 eV", "formation_energy_in_r2scan_ev": 3.03, "correction_included_in_hse06_ev": -0.28, "bonds_of_the_added_Ag": "O at 2.15, O at 2.20 Å", "atoms_with_most_spin": [{"atom": "W100", "spin": 0.48, "from_the_added_atom_angstrom": 6.0, "bonds": "O at 1.67, O at 1.93, O at 1.95, O at 1.99, O at 2.02, O at 2.33 Å"}, {"atom": "W101", "spin": 0.45, "from_the_added_atom_angstrom": 9.1, "bonds": "O at 1.67, O at 1.90, O at 1.92, O at 1.94, O at 1.96 Å"}, {"atom": "W83", "spin": 0.15, "from_the_added_atom_angstrom": 5.1, "bonds": "O at 1.68, O at 1.83, O at 1.93, O at 1.94, O at 1.95 Å"}, {"atom": "W108", "spin": 0.13, "from_the_added_atom_angstrom": 7.1, "bonds": "O at 1.78, O at 1.81, O at 1.86, O at 1.88, O at 2.06, O at 2.15 Å"}], "other_minima": [{"uncorrected_energy_over_this_in_hse06_ev": 0.28, "unpaired_electrons": 0}, {"uncorrected_energy_over_this_in_hse06_ev": 0.47, "unpaired_electrons": 0}], "unpaired_electrons_tried_in_either_method": [0, 2], "starts": {"HSE06": 7, "r²SCAN": 35}, "largest_force_ev_per_angstrom": 0.026, "relaxed_positions_of_atoms_that_moved_over_0.15_angstrom": {"O2": [7.78, 8.43, 1.2], "O5": [6.45, 2.55, -1.16], "O8": [5.85, 5.3, 11.17], "O11": [3.34, 6.19, 8.33], "O17": [5.45, 9.69, 0.03], "O18": [4.63, 1.97, 1.94], "O19": [3.7, 8.71, 10.84], "O21": [5.74, 5.33, 2.98], "O22": [-0.88, 11.74, 11.04], "O24": [1.77, 2.03, 2.54], "O25": [0.07, 7.6, 1.11], "O26": [0.48, 6.71, 4.47], "O27": [1.33, 10.18, 10.52], "O28": [2.25, 7.34, 6.06], "O30": [6.06, 11.88, 4.58], "O31": [4.8, 12.09, 1.02], "O32": [6.65, 11.5, 7.25], "O34": [4.58, 13.71, 3.23], "O35": [3.84, 3.99, 9.6], "O36": [6.2, 10.36, 2.47], "O37": [5.68, 4.57, 7.65], "O38": [3.05, 1.29, 5.02], "O39": [2.03, 9.43, 2.24], "O41": [1.32, 4.32, 5.0], "O42": [3.69, 5.21, 5.93], "O43": [-1.46, 8.46, 5.09], "O44": [10.18, 16.5, 0.16], "O47": [2.89, 0.02, 7.59], "O50": [4.23, 4.6, 1.28], "O52": [2.4, 8.7, 8.53], "O54": [3.43, 11.48, 11.06], "O55": [2.72, 13.89, 12.11], "O56": [1.32, 11.62, 12.75], "O58": [2.27, 15.46, 9.32], "O60": [1.13, 11.98, 2.75], "O61": [0.93, 9.97, -0.09], "O65": [0.06, 7.59, 7.29], "O66": [6.71, 3.29, 1.23], "O69": [7.01, 12.98, 2.27], "O70": [5.08, 7.91, 2.68], "O71": [1.09, 5.19, 7.45], "O72": [2.3, 8.29, -1.0], "O73": [3.54, 7.46, 13.98], "O74": [4.06, 3.31, 3.81], "O75": [2.84, 7.1, 1.12], "O76": [1.02, 6.71, 9.77], "O77": [-1.28, 4.67, 5.8], "O78": [6.25, 13.95, 6.37], "O79": [-0.79, 3.18, 8.06], "O80": [7.77, 10.11, 9.34], "W85": [5.56, 3.53, 2.72], "W87": [3.22, 12.38, 12.65], "W88": [1.53, 8.45, 0.79], "W89": [5.13, 3.81, 10.85], "W90": [3.26, 1.62, 3.2], "W93": [2.28, 5.88, 4.94], "W95": [0.21, 10.59, 11.88], "W97": [6.11, 8.86, 1.43], "W98": [1.66, 7.09, 8.27], "W100": [3.2, 9.98, 9.88], "W103": [5.57, 12.21, 2.68], "W105": [0.08, 4.0, 6.54], "W107": [4.43, 6.31, 1.7], "W108": [7.21, 12.53, 5.78], "Ag109": [9.67, 8.86, 0.27]}}]}